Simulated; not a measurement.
{"formula": "LaSc5Ru4", "space_group": "P4/mmm", "property": "optical response and colour of a metal", "method": {"name": "r²SCAN", "program": "dft", "known_error": "In our tests on 21 metals, its reflectance near 633 nm missed the measured one by 4 percentage points in the median, but by 19 to 28 in copper, TiN and AuAl₂, and in an earlier test by 38 in VN."}, "notes": ["The spectrum is that of independent particles, without local fields or spin–orbit coupling. The free electrons' damping isn't calculated, but taken as 0.1 eV. The transitions between bands are smeared by 0.1 eV, and their lifetimes, which would smooth peaks and dips, are left out.", "A reflectance is a flat surface's at normal incidence, and the colour is that of its mirror reflection in daylight. They and ε are means over polarisations. The film is free-standing and has that mean ε, and the sunlight is AM1.5G. The sphere is far smaller than the wavelength, and a value for a range is a mean over photon energy. The dip is the lowest clear local minimum from 390 to 750 nm, and its place is only rough.", "r²SCAN misplaces the f levels of La, so the transitions from or to them are unreliable.", "The lowest plasmon is taken as the first energy at which ε₁ rises through zero with an ε₂ under 2, or under 5 if that zero is sharp. The strongest peak of energy loss can lie far higher. Over 8 eV ε₁ often grazes zero, so the plasmon can be many eV wide, and another zero could have counted. Its energy hasn't been tested against measurement."], "structure": {"cell": {"a": 3.229, "c": 18.42}, "sites": [["La", "1a", 0, 0, 0], ["Sc", "1d", 0.5, 0.5, 0.5], ["Sc", "2h", 0.5, 0.5, 0.1611], ["Sc", "2h", 0.5, 0.5, 0.3292], ["Ru", "2g", 0, 0, 0.2383], ["Ru", "2g", 0, 0, 0.4133]], "relaxed_in": "r²SCAN", "starting_structure": "a calculated one from the Alexandria database"}, "values": {"unscreened_plasma_energy_of_free_electrons_eV": 4.69, "least_unscreened_plasma_energy_over_polarisations_eV": 2.68, "polarisation_of_plasmon_and_onset": "across c", "lowest_plasmon_eV": 11.25, "interband_onset_eV": null, "reflectance_percent": {"450 nm": 42, "550 nm": 46, "633 nm": 46, "650 nm": 47}, "permittivity_at_633_nm": {"ε1": 1.5, "ε2": 14}, "dip_in_reflectance": {"wavelength_nm": 430, "reflectance_percent": 41}, "interband_ε2": {"0.5 eV": 104, "0.75 eV": 43, "1 eV": 20, "1.25 eV": 12, "1.5 eV": 12, "2 eV": 13, "3 eV": 13, "5 eV": 11}, "colour_CIELAB": {"L*": 74, "a*": -2, "b*": 4, "C*": 5}, "sunlight_absorbed_by_an_opaque_piece_percent": 41, "daylight_through_a_10_nm_film_percent": 30, "width_of_hyperbolic_range_eV": 0.0, "absorption_of_a_small_sphere_in_water_um2_per_um3": {"400 to 700 nm": 16, "700 to 1350 nm": 7.8}, "mean_interband_ε2_from_800_to_2500_nm": 31}, "ground_state": {"method": "r²SCAN", "program": "dft", "energy_above_hull_meV_per_atom": 45, "magnetic_order": "none"}, "notes_on_the_results": {"notes": ["The free electrons' plasma energy is 4.69 eV (5.4 across c and 2.7 along c). The plasmon is given for light polarised across c, where the crystal conducts best. That polarisation's ε₁ first rises through zero at 1.71 eV, but with an ε₂ of 13 that is too damped to count as a plasmon. The lowest zero that is sharp, or has little loss, is the plasmon at 11.25 eV.", "Up to 8 eV, the mean ε₂ of the transitions between bands has a local peak of 17 at 4.0 eV. For light polarised across c, the ε₂ of the transitions between bands is already over 1 at 0.3 eV, the lowest energy that is looked at, so no onset is given. A clear window, in which it stays under 1 just above the plasmon, is looked for only where the plasmon lies under 5 eV.", "At 633 nm, by axis, ε is 3.1 + 15i across c and −1.8 + 9.9i along c.", "The absorption of a small sphere of it in water has no strong, clear peak between 0.5 and 5 eV, but rises to 46 μm² per μm³ by 5 eV. The sphere's plasmon needs ε₁ near −3.5 and a small ε₂.", "From 1.72 eV to 2.05 eV, ε₁ is negative for one polarisation and positive for another, and that is the widest of several such stretches. But to count as hyperbolic it has to be larger in size than ε₂ in both, and no such range is 0.05 eV wide. Within that stretch it comes nearest at 1.95 eV, where ε is 3.1 + 15i across c and −2.0 + 9.9i along c."]}, "run_times": {"this_property": ["r²SCAN single point with independent-particle optics (10 atoms, 392 k-points, 181 bands, k·p interpolation between the k-points): 3.1 min on 4 vCPUs (AMD EPYC)."]}}